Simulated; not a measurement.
{"material": "amorphous Ga₂Zr₂O₇ on 4H-SiC", "family": "amorphous insulators on GaN and silicon carbide", "design": {"channel": "4H-SiC", "host": "Zr", "guest": "Ga", "share": 0.5, "nitrogen": 0}, "what": "one periodic stack of amorphous Ga₂Zr₂O₇ and 4H-SiC(0001), with two interfaces", "formula": "Ga18Zr18C120H24O75Si120", "method": "Quenched from the melt with the learned potential PET-MAD, and partly relaxed in r²SCAN with the channel's inner planes held. The barriers use this stack's line-up, HSE06 edges for the channel, and dielectric-dependent PBE0 edges for the vibrating glass. The channel is two mirrored halves, whose backs are capped with hydrogen and face each other across a gap.", "check_against_measurements": {"summary": "Barriers for holes were compared with 18 photoemission values from three groups, mostly of simple oxides on GaN. A change of insulator within one group's values was 0.63 eV off, against 1.03 eV for predicting no change, but among the metal oxides alone it was hardly better than predicting no change. Barriers for electrons failed the same check (1.6 eV off, no better than no change), and oxynitrides, the interface's own dipole and the other properties are unchecked.", "properties": {"barrier for holes": {"bar": "missed, with an error in a change of 0.63 eV, where 0.5 was allowed and predicting no change gives 1.03", "least_change_taken_as_resolved": "0.65 eV"}}, "failed": {"barrier for electrons": "an error in a change of 1.63 eV, against a bar of 0.50 and 1.60 for predicting no change"}}, "known_limit": "Against 12 measured cases on GaN and SiC, ten of this method's conduction edges were within about 0.8 eV, as often high as low. MgO's was about 3 eV too low, and that of an oxide of Al and Ti 1.5 eV too high. So a change in the barrier for electrons between insulators was no better than predicting none.", "caveats": ["By our own rule, a cell is partly crystallised if its cations' strongest Bragg peak is over half a perfect crystal's. Glassy ones have 0.15 to 0.4 of it, and some lie between.", "The hybrid's gaps of these glasses can miss those of real films by about 2 eV either way. Silica's is 9.9 eV against a measured 8.9 (Afanas'ev and Stesmans, 2000), and MgO's barriers on GaN are 2.3 eV for holes and 0.1 for electrons, against a measured 1.2 and 2.8 (Supardan and colleagues, 2019)."], "quench_ps": 13.8, "partly_crystallised": false, "strongest_bragg_peak_of_the_cations": 0.325, "barriers_ev": {"electrons": 0.683, "holes": 1.828}, "r2scan_gap_at_one_k_point_ev": 2.022, "largest_force_left_ev_angstrom": 0.112, "structure_from_learned_potential": {"lattice_angstrom": [[9.228, 5.328, 0.0], [-9.228, 5.328, 0.0], [0.0, 0.0, 44.749]], "sites_fractional": [["Si", 0.9978, 0.5024, 0.6116], ["Si", 0.1658, 0.8321, 0.614], ["Si", 0.0003, 0.9977, 0.6142], ["Si", 0.1656, 0.333, 0.6133], ["Si", 0.3334, 0.6661, 0.6114], ["Si", 0.333, 0.1657, 0.613], ["Si", 0.4948, 0.5002, 0.6113], ["Si", 0.6645, 0.8348, 0.6146], ["Si", 0.5037, 0.0015, 0.6145], ["Si", 0.6664, 0.3332, 0.611], ["Si", 0.8297, 0.6678, 0.6128], ["Si", 0.8334, 0.1705, 0.6129], ["C", 0.166, 0.6676, 0.5988], ["C", 0.3338, 0.9979, 0.5997], ["C", 0.1645, 0.1647, 0.5991], ["C", 0.3297, 0.4985, 0.5975], ["C", 0.501, 0.8344, 0.5988], ["C", 0.4985, 0.3334, 0.5983], ["C", 0.6645, 0.6692, 0.5988], ["C", 0.8334, 0.0007, 0.6006], ["C", 0.6667, 0.1669, 0.5981], ["C", 0.8319, 0.5027, 0.5978], ["C", 0.9993, 0.8323, 0.5992], ["C", 0.9992, 0.3352, 0.5988], ["Si", 0.1665, 0.6673, 0.5563], ["Si", 0.3334, 0.9993, 0.557], ["Si", 0.1659, 0.1659, 0.5567], ["Si", 0.3325, 0.4994, 0.5559], ["Si", 0.5008, 0.8338, 0.5566], ["Si", 0.4994, 0.333, 0.5562], ["Si", 0.6664, 0.6677, 0.5564], ["Si", 0.8332, 0.9999, 0.5571], ["Si", 0.6664, 0.1663, 0.5562], ["Si", 0.8331, 0.5008, 0.5559], ["Si", 0.0001, 0.8333, 0.5566], ["Si", 0.9997, 0.3335, 0.5564], ["C", 0.1667, 0.5, 0.5422], ["C", 0.3333, 0.8333, 0.5422], ["C", 0.1667, 1.0, 0.5422], ["C", 0.3333, 0.3333, 0.5422], ["C", 0.5, 0.6667, 0.5422], ["C", 0.5, 0.1667, 0.5422], ["C", 0.6667, 0.5, 0.5422], ["C", 0.8333, 0.8333, 0.5422], ["C", 0.6667, 1.0, 0.5422], ["C", 0.8333, 0.3333, 0.5422], ["C", 0.0, 0.6667, 0.5422], ["C", 0.0, 0.1667, 0.5422], ["Si", 0.1667, 0.5, 0.4999], ["Si", 0.3333, 0.8333, 0.4999], ["Si", 0.1667, 1.0, 0.4999], ["Si", 0.3333, 0.3333, 0.4999], ["Si", 0.5, 0.6667, 0.4999], ["Si", 0.5, 0.1667, 0.4999], ["Si", 0.6667, 0.5, 0.4999], ["Si", 0.8333, 0.8333, 0.4999], ["Si", 0.6667, 1.0, 0.4999], ["Si", 0.8333, 0.3333, 0.4999], ["Si", 0.0, 0.6667, 0.4999], ["Si", 0.0, 0.1667, 0.4999], ["C", 0.1667, 0.6667, 0.4858], ["C", 0.3333, 0.0, 0.4858], ["C", 0.1667, 0.1667, 0.4858], ["C", 0.3333, 0.5, 0.4858], ["C", 0.5, 0.8333, 0.4858], ["C", 0.5, 0.3333, 0.4858], ["C", 0.6667, 0.6667, 0.4858], ["C", 0.8333, 0.0, 0.4858], ["C", 0.6667, 0.1667, 0.4858], ["C", 0.8333, 0.5, 0.4858], ["C", 0.0, 0.8333, 0.4858], ["C", 0.0, 0.3333, 0.4858], ["Si", 0.1667, 0.6667, 0.4436], ["Si", 0.3333, 0.0, 0.4436], ["Si", 0.1667, 0.1667, 0.4436], ["Si", 0.3333, 0.5, 0.4436], ["Si", 0.5, 0.8333, 0.4436], ["Si", 0.5, 0.3333, 0.4436], ["Si", 0.6667, 0.6667, 0.4436], ["Si", 0.8333, 0.0, 0.4436], ["Si", 0.6667, 0.1667, 0.4436], ["Si", 0.8333, 0.5, 0.4436], ["Si", 0.0, 0.8333, 0.4436], ["Si", 0.0, 0.3333, 0.4436], ["C", 1.0, 0.5, 0.4296], ["C", 0.1667, 0.8333, 0.4296], ["C", 0.0, 0.0, 0.4296], ["C", 0.1667, 0.3333, 0.4296], ["C", 0.3333, 0.6667, 0.4296], ["C", 0.3333, 0.1667, 0.4296], ["C", 0.5, 0.5, 0.4296], ["C", 0.6667, 0.8333, 0.4296], ["C", 0.5, 1.0, 0.4296], ["C", 0.6667, 0.3333, 0.4296], ["C", 0.8333, 0.6667, 0.4296], ["C", 0.8333, 0.1667, 0.4296], ["Si", 1.0, 0.5, 0.3873], ["Si", 0.1667, 0.8333, 0.3873], ["Si", 0.0, 0.0, 0.3873], ["Si", 0.1667, 0.3333, 0.3873], ["Si", 0.3333, 0.6667, 0.3873], ["Si", 0.3333, 0.1667, 0.3873], ["Si", 0.5, 0.5, 0.3873], ["Si", 0.6667, 0.8333, 0.3873], ["Si", 0.5, 1.0, 0.3873], ["Si", 0.6667, 0.3333, 0.3873], ["Si", 0.8333, 0.6667, 0.3873], ["Si", 0.8333, 0.1667, 0.3873], ["C", 0.1667, 0.6667, 0.3732], ["C", 0.3333, 0.0, 0.3732], ["C", 0.1667, 0.1667, 0.3732], ["C", 0.3333, 0.5, 0.3732], ["C", 0.5, 0.8333, 0.3732], ["C", 0.5, 0.3333, 0.3732], ["C", 0.6667, 0.6667, 0.3732], ["C", 0.8333, 0.0, 0.3732], ["C", 0.6667, 0.1667, 0.3732], ["C", 0.8333, 0.5, 0.3732], ["C", 0.0, 0.8333, 0.3732], ["C", 0.0, 0.3333, 0.3732], ["H", 0.1667, 0.6667, 0.3493], ["H", 0.3333, 0.0, 0.3493], ["H", 0.1667, 0.1667, 0.3493], ["H", 0.3333, 0.5, 0.3493], ["H", 0.5, 0.8333, 0.3493], ["H", 0.5, 0.3333, 0.3493], ["H", 0.6667, 0.6667, 0.3493], ["H", 0.8333, 0.0, 0.3493], ["H", 0.6667, 0.1667, 0.3493], ["H", 0.8333, 0.5, 0.3493], ["H", 0.0, 0.8333, 0.3493], ["H", 0.0, 0.3333, 0.3493], ["Si", 0.9993, 0.5036, 0.001], ["Si", 0.1635, 0.8325, 0.9991], ["Si", 0.0011, 0.0027, 0.0003], ["Si", 0.1646, 0.3334, 0.0007], ["Si", 0.333, 0.6742, 0.9986], ["Si", 0.3334, 0.1715, 0.0001], ["Si", 0.5008, 0.5017, 0.9992], ["Si", 0.6637, 0.8346, 0.001], ["Si", 0.5018, 0.0031, 0.0005], ["Si", 0.6664, 0.3362, 0.0006], ["Si", 0.8313, 0.6696, 0.0003], ["Si", 0.8319, 0.1711, 0.0005], ["C", 0.166, 0.6681, 0.014], ["C", 0.3323, 0.0021, 0.0127], ["C", 0.167, 0.1689, 0.0147], ["C", 0.3335, 0.5039, 0.0121], ["C", 0.4987, 0.8357, 0.0145], ["C", 0.5001, 0.336, 0.014], ["C", 0.6651, 0.6682, 0.0142], ["C", 0.8326, 0.0028, 0.0132], ["C", 0.6661, 0.1701, 0.0145], ["C", 0.8327, 0.5031, 0.014], ["C", 0.9985, 0.8347, 0.0138], ["C", 0.9995, 0.3363, 0.0143], ["Si", 0.1668, 0.667, 0.0562], ["Si", 0.3329, 0.0002, 0.0557], ["Si", 0.1669, 0.167, 0.0566], ["Si", 0.3335, 0.5011, 0.0556], ["Si", 0.4993, 0.8333, 0.0564], ["Si", 0.5, 0.3337, 0.0563], ["Si", 0.6663, 0.6667, 0.0564], ["Si", 0.8332, 0.0005, 0.0561], ["Si", 0.6665, 0.1673, 0.0565], ["Si", 0.8333, 0.5007, 0.0564], ["Si", 0.9998, 0.8334, 0.0561], ["Si", 0.0, 0.334, 0.0565], ["C", 0.1667, 0.5, 0.0702], ["C", 0.3333, 0.8333, 0.0702], ["C", 0.1667, 1.0, 0.0702], ["C", 0.3333, 0.3333, 0.0702], ["C", 0.5, 0.6667, 0.0702], ["C", 0.5, 0.1667, 0.0702], ["C", 0.6667, 0.5, 0.0702], ["C", 0.8333, 0.8333, 0.0702], ["C", 0.6667, 1.0, 0.0702], ["C", 0.8333, 0.3333, 0.0702], ["C", 0.0, 0.6667, 0.0702], ["C", 0.0, 0.1667, 0.0702], ["Si", 0.1667, 0.5, 0.1125], ["Si", 0.3333, 0.8333, 0.1125], ["Si", 0.1667, 1.0, 0.1125], ["Si", 0.3333, 0.3333, 0.1125], ["Si", 0.5, 0.6667, 0.1125], ["Si", 0.5, 0.1667, 0.1125], ["Si", 0.6667, 0.5, 0.1125], ["Si", 0.8333, 0.8333, 0.1125], ["Si", 0.6667, 1.0, 0.1125], ["Si", 0.8333, 0.3333, 0.1125], ["Si", 0.0, 0.6667, 0.1125], ["Si", 0.0, 0.1667, 0.1125], ["C", 0.1667, 0.6667, 0.1266], ["C", 0.3333, 0.0, 0.1266], ["C", 0.1667, 0.1667, 0.1266], ["C", 0.3333, 0.5, 0.1266], ["C", 0.5, 0.8333, 0.1266], ["C", 0.5, 0.3333, 0.1266], ["C", 0.6667, 0.6667, 0.1266], ["C", 0.8333, 0.0, 0.1266], ["C", 0.6667, 0.1667, 0.1266], ["C", 0.8333, 0.5, 0.1266], ["C", 0.0, 0.8333, 0.1266], ["C", 0.0, 0.3333, 0.1266], ["Si", 0.1667, 0.6667, 0.1688], ["Si", 0.3333, 0.0, 0.1688], ["Si", 0.1667, 0.1667, 0.1688], ["Si", 0.3333, 0.5, 0.1688], ["Si", 0.5, 0.8333, 0.1688], ["Si", 0.5, 0.3333, 0.1688], ["Si", 0.6667, 0.6667, 0.1688], ["Si", 0.8333, 0.0, 0.1688], ["Si", 0.6667, 0.1667, 0.1688], ["Si", 0.8333, 0.5, 0.1688], ["Si", 0.0, 0.8333, 0.1688], ["Si", 0.0, 0.3333, 0.1688], ["C", 1.0, 0.5, 0.1827], ["C", 0.1667, 0.8333, 0.1827], ["C", 0.0, 0.0, 0.1827], ["C", 0.1667, 0.3333, 0.1827], ["C", 0.3333, 0.6667, 0.1827], ["C", 0.3333, 0.1667, 0.1827], ["C", 0.5, 0.5, 0.1827], ["C", 0.6667, 0.8333, 0.1827], ["C", 0.5, 1.0, 0.1827], ["C", 0.6667, 0.3333, 0.1827], ["C", 0.8333, 0.6667, 0.1827], ["C", 0.8333, 0.1667, 0.1827], ["Si", 1.0, 0.5, 0.2251], ["Si", 0.1667, 0.8333, 0.2251], ["Si", 0.0, 0.0, 0.2251], ["Si", 0.1667, 0.3333, 0.2251], ["Si", 0.3333, 0.6667, 0.2251], ["Si", 0.3333, 0.1667, 0.2251], ["Si", 0.5, 0.5, 0.2251], ["Si", 0.6667, 0.8333, 0.2251], ["Si", 0.5, 1.0, 0.2251], ["Si", 0.6667, 0.3333, 0.2251], ["Si", 0.8333, 0.6667, 0.2251], ["Si", 0.8333, 0.1667, 0.2251], ["C", 0.1667, 0.6667, 0.2392], ["C", 0.3333, 0.0, 0.2392], ["C", 0.1667, 0.1667, 0.2392], ["C", 0.3333, 0.5, 0.2392], ["C", 0.5, 0.8333, 0.2392], ["C", 0.5, 0.3333, 0.2392], ["C", 0.6667, 0.6667, 0.2392], ["C", 0.8333, 0.0, 0.2392], ["C", 0.6667, 0.1667, 0.2392], ["C", 0.8333, 0.5, 0.2392], ["C", 0.0, 0.8333, 0.2392], ["C", 0.0, 0.3333, 0.2392], ["H", 0.1667, 0.6667, 0.2631], ["H", 0.3333, 0.0, 0.2631], ["H", 0.1667, 0.1667, 0.2631], ["H", 0.3333, 0.5, 0.2631], ["H", 0.5, 0.8333, 0.2631], ["H", 0.5, 0.3333, 0.2631], ["H", 0.6667, 0.6667, 0.2631], ["H", 0.8333, 0.0, 0.2631], ["H", 0.6667, 0.1667, 0.2631], ["H", 0.8333, 0.5, 0.2631], ["H", 0.0, 0.8333, 0.2631], ["H", 0.0, 0.3333, 0.2631], ["O", 0.0077, 0.7573, 0.7806], ["O", 0.4961, 0.6472, 0.7538], ["Ga", 0.989, 0.2124, 0.8434], ["Ga", 0.9421, 0.101, 0.737], ["O", 0.9887, 0.8437, 0.8508], ["Ga", 0.997, 0.836, 0.8902], ["O", 0.1467, 0.3184, 0.964], ["Zr", 0.4468, 0.8388, 0.8351], ["O", 0.7872, 0.3251, 0.764], ["O", 0.1481, 0.3964, 0.8563], ["O", 0.2053, 0.4728, 0.7857], ["Zr", 0.6683, 0.3073, 0.7304], ["O", 0.3287, 0.4938, 0.7079], ["O", 0.8325, 0.1811, 0.6499], ["O", 0.975, 0.776, 0.701], ["O", 0.9931, 0.5036, 0.9633], ["O", 0.0011, 0.9781, 0.6515], ["O", 0.3304, 0.1594, 0.649], ["O", 0.8327, 0.8439, 0.9075], ["Zr", 0.3904, 0.1651, 0.826], ["O", 0.2692, 0.9856, 0.7048], ["O", 0.0008, 0.1702, 0.9131], ["O", 0.3413, 0.8573, 0.9132], ["O", 0.9882, 0.51, 0.6485], ["O", 0.6573, 0.0023, 0.917], ["Ga", 0.1675, 0.3287, 0.6889], ["O", 0.1656, 0.5285, 0.9153], ["Ga", 0.2214, 0.531, 0.8243], ["Ga", 0.369, 0.0383, 0.8925], ["Zr", 0.006, 0.3383, 0.9356], ["O", 0.3334, 0.1924, 0.963], ["O", 0.2411, 0.7172, 0.8181], ["O", 0.8131, 0.667, 0.6498], ["Ga", 0.6746, 0.0366, 0.6774], ["O", 0.8137, 0.82, 0.7363], ["O", 0.3379, 0.6652, 0.6476], ["O", 0.5787, 0.1877, 0.8135], ["Zr", 0.7339, 0.1699, 0.7936], ["Zr", 0.1769, 0.5307, 0.7383], ["O", 0.0818, 0.3034, 0.7423], ["O", 0.8515, 0.0298, 0.6992], ["O", 0.0161, 0.0121, 0.9641], ["Zr", 0.1579, 0.1365, 0.9335], ["O", 0.0513, 0.0603, 0.765], ["Ga", 0.8675, 0.3453, 0.6746], ["Ga", 0.6562, 0.1628, 0.9373], ["O", 0.6562, 0.5049, 0.9152], ["O", 0.4918, 0.5037, 0.6478], ["Ga", 0.4868, 0.8484, 0.9358], ["Zr", 0.3122, 0.5072, 0.8909], ["Ga", 0.2026, 0.8125, 0.786], ["Zr", 0.6616, 0.6883, 0.9333], ["Zr", 0.9984, 0.9188, 0.8096], ["O", 0.6804, 0.5101, 0.7479], ["Zr", 0.1913, 0.2652, 0.7816], ["Zr", 0.4506, 0.6894, 0.6837], ["Ga", 0.817, 0.0122, 0.8986], ["O", 0.8313, 0.1898, 0.9639], ["Zr", 0.8848, 0.6746, 0.743], ["O", 0.3908, 0.6352, 0.8519], ["Ga", 0.1804, 0.7199, 0.9332], ["O", 0.6289, 0.6532, 0.6956], ["O", 0.5243, 0.0046, 0.6503], ["O", 0.7873, 0.8125, 0.799], ["O", 0.155, 0.8273, 0.6515], ["O", 0.4813, 0.1186, 0.739], ["O", 0.1514, 0.8196, 0.9634], ["O", 0.6493, 0.8206, 0.9642], ["O", 0.3561, 0.1718, 0.8681], ["O", 0.5218, 0.0075, 0.9641], ["O", 0.1637, 0.987, 0.9078], ["Ga", 0.4955, 0.4906, 0.7363], ["O", 0.6661, 0.842, 0.6527], ["O", 0.6769, 0.3437, 0.6475], ["O", 0.3107, 0.7981, 0.7567], ["O", 0.5878, 0.9217, 0.8023], ["O", 0.001, 0.6793, 0.9107], ["O", 0.2322, 0.9797, 0.8051], ["O", 0.0513, 0.4229, 0.6961], ["O", 0.265, 0.7018, 0.7024], ["O", 0.4307, 0.9742, 0.8593], ["O", 0.8165, 0.6594, 0.9631], ["O", 0.0768, 0.1322, 0.8209], ["O", 0.3525, 0.3053, 0.7509], ["O", 0.5133, 0.5005, 0.9624], ["Ga", 0.4856, 0.3378, 0.9343], ["Zr", 0.8345, 0.5139, 0.9328], ["O", 0.3269, 0.3468, 0.9136], ["O", 0.3571, 0.3171, 0.81], ["O", 0.5078, 0.3479, 0.7052], ["O", 0.7745, 0.0508, 0.7595], ["O", 0.7257, 0.2051, 0.6994], ["Zr", 0.8293, 0.8392, 0.686], ["Ga", 0.1822, 0.0182, 0.6709], ["Ga", 0.3366, 0.1736, 0.7213], ["O", 0.0361, 0.603, 0.7346], ["O", 0.4897, 0.6809, 0.9126], ["O", 0.5359, 0.8915, 0.7048], ["O", 0.8179, 0.4846, 0.6971], ["O", 0.832, 0.0642, 0.8608], ["Ga", 0.387, 0.919, 0.723], ["O", 0.8259, 0.3312, 0.917], ["O", 0.1639, 0.3336, 0.6488], ["O", 0.914, 0.2767, 0.8152], ["Zr", 0.0659, 0.6532, 0.6858], ["Zr", 0.6394, 0.4817, 0.6724], ["Zr", 0.6696, 0.8314, 0.7684], ["O", 0.1734, 0.1618, 0.6995], ["O", 0.6685, 0.3383, 0.9634], ["O", 0.507, 0.1827, 0.9187], ["O", 0.3353, 0.7009, 0.9621]]}, "structure_after_r2scan": {"lattice_angstrom": [[9.228, 5.328, 0.0], [-9.228, 5.328, 0.0], [0.0, 0.0, 44.749]], "sites_fractional": [["Si", 0.9991, 0.5003, 0.6113], ["Si", 0.1665, 0.8298, 0.6136], ["Si", 0.0017, 0.9959, 0.6141], ["Si", 0.1669, 0.3311, 0.6131], ["Si", 0.3348, 0.6646, 0.6112], ["Si", 0.334, 0.164, 0.6127], ["Si", 0.4962, 0.4988, 0.6113], ["Si", 0.666, 0.8337, 0.6142], ["Si", 0.5043, 0.0001, 0.614], ["Si", 0.6667, 0.3312, 0.6105], ["Si", 0.8308, 0.666, 0.6125], ["Si", 0.8345, 0.1688, 0.6123], ["C", 0.1672, 0.6659, 0.5987], ["C", 0.3343, 0.9965, 0.5995], ["C", 0.1655, 0.1634, 0.5991], ["C", 0.331, 0.4972, 0.5976], ["C", 0.5018, 0.8331, 0.5987], ["C", 0.499, 0.3322, 0.5982], ["C", 0.6655, 0.6677, 0.5988], ["C", 0.8349, 0.9994, 0.6004], ["C", 0.6676, 0.1656, 0.5978], ["C", 0.8331, 0.501, 0.5978], ["C", 0.0001, 0.8307, 0.599], ["C", 0.0008, 0.3338, 0.5986], ["Si", 0.1668, 0.6669, 0.5563], ["Si", 0.3335, 0.9989, 0.5569], ["Si", 0.166, 0.1656, 0.5567], ["Si", 0.3327, 0.4991, 0.5559], ["Si", 0.5008, 0.8335, 0.5565], ["Si", 0.4994, 0.3328, 0.5561], ["Si", 0.6664, 0.6673, 0.5564], ["Si", 0.8336, 0.9996, 0.557], ["Si", 0.6665, 0.1661, 0.5561], ["Si", 0.8333, 0.5005, 0.5559], ["Si", 0.0002, 0.8329, 0.5566], ["Si", 0.0001, 0.3333, 0.5563], ["C", 0.1667, 0.5, 0.5422], ["C", 0.3333, 0.8333, 0.5422], ["C", 0.1667, 1.0, 0.5422], ["C", 0.3333, 0.3333, 0.5422], ["C", 0.5, 0.6667, 0.5422], ["C", 0.5, 0.1667, 0.5422], ["C", 0.6667, 0.5, 0.5422], ["C", 0.8333, 0.8333, 0.5422], ["C", 0.6667, 1.0, 0.5422], ["C", 0.8333, 0.3333, 0.5422], ["C", 0.0, 0.6667, 0.5422], ["C", 0.0, 0.1667, 0.5422], ["Si", 0.1667, 0.5, 0.4999], ["Si", 0.3333, 0.8333, 0.4999], ["Si", 0.1667, 1.0, 0.4999], ["Si", 0.3333, 0.3333, 0.4999], ["Si", 0.5, 0.6667, 0.4999], ["Si", 0.5, 0.1667, 0.4999], ["Si", 0.6667, 0.5, 0.4999], ["Si", 0.8333, 0.8333, 0.4999], ["Si", 0.6667, 1.0, 0.4999], ["Si", 0.8333, 0.3333, 0.4999], ["Si", 0.0, 0.6667, 0.4999], ["Si", 0.0, 0.1667, 0.4999], ["C", 0.1667, 0.6667, 0.4858], ["C", 0.3333, 0.0, 0.4858], ["C", 0.1667, 0.1667, 0.4858], ["C", 0.3333, 0.5, 0.4858], ["C", 0.5, 0.8333, 0.4858], ["C", 0.5, 0.3333, 0.4858], ["C", 0.6667, 0.6667, 0.4858], ["C", 0.8333, 0.0, 0.4858], ["C", 0.6667, 0.1667, 0.4858], ["C", 0.8333, 0.5, 0.4858], ["C", 0.0, 0.8333, 0.4858], ["C", 0.0, 0.3333, 0.4858], ["Si", 0.1667, 0.6667, 0.4436], ["Si", 0.3333, 0.0, 0.4436], ["Si", 0.1667, 0.1667, 0.4436], ["Si", 0.3333, 0.5, 0.4436], ["Si", 0.5, 0.8333, 0.4436], ["Si", 0.5, 0.3333, 0.4436], ["Si", 0.6667, 0.6667, 0.4436], ["Si", 0.8333, 0.0, 0.4436], ["Si", 0.6667, 0.1667, 0.4436], ["Si", 0.8333, 0.5, 0.4436], ["Si", 0.0, 0.8333, 0.4436], ["Si", 0.0, 0.3333, 0.4436], ["C", 1.0, 0.5, 0.4296], ["C", 0.1667, 0.8333, 0.4296], ["C", 0.0, 0.0, 0.4296], ["C", 0.1667, 0.3333, 0.4296], ["C", 0.3333, 0.6667, 0.4296], ["C", 0.3333, 0.1667, 0.4296], ["C", 0.5, 0.5, 0.4296], ["C", 0.6667, 0.8333, 0.4296], ["C", 0.5, 1.0, 0.4296], ["C", 0.6667, 0.3333, 0.4296], ["C", 0.8333, 0.6667, 0.4296], ["C", 0.8333, 0.1667, 0.4296], ["Si", 1.0, 0.5, 0.3873], ["Si", 0.1667, 0.8333, 0.3873], ["Si", 0.0, 0.0, 0.3873], ["Si", 0.1667, 0.3333, 0.3873], ["Si", 0.3333, 0.6667, 0.3873], ["Si", 0.3333, 0.1667, 0.3873], ["Si", 0.5, 0.5, 0.3873], ["Si", 0.6667, 0.8333, 0.3873], ["Si", 0.5, 1.0, 0.3873], ["Si", 0.6667, 0.3333, 0.3873], ["Si", 0.8333, 0.6667, 0.3873], ["Si", 0.8333, 0.1667, 0.3873], ["C", 0.1667, 0.6667, 0.3732], ["C", 0.3333, 0.0, 0.3732], ["C", 0.1667, 0.1667, 0.3732], ["C", 0.3333, 0.5, 0.3732], ["C", 0.5, 0.8333, 0.3732], ["C", 0.5, 0.3333, 0.3732], ["C", 0.6667, 0.6667, 0.3732], ["C", 0.8333, 0.0, 0.3732], ["C", 0.6667, 0.1667, 0.3732], ["C", 0.8333, 0.5, 0.3732], ["C", 0.0, 0.8333, 0.3732], ["C", 0.0, 0.3333, 0.3732], ["H", 0.1667, 0.6667, 0.3493], ["H", 0.3333, 0.0, 0.3493], ["H", 0.1667, 0.1667, 0.3493], ["H", 0.3333, 0.5, 0.3493], ["H", 0.5, 0.8333, 0.3493], ["H", 0.5, 0.3333, 0.3493], ["H", 0.6667, 0.6667, 0.3493], ["H", 0.8333, 0.0, 0.3493], ["H", 0.6667, 0.1667, 0.3493], ["H", 0.8333, 0.5, 0.3493], ["H", 0.0, 0.8333, 0.3493], ["H", 0.0, 0.3333, 0.3493], ["Si", 0.0003, 0.5021, 0.0008], ["Si", 0.1641, 0.8312, 0.9989], ["Si", 0.0014, 0.0009, 1.0], ["Si", 0.1651, 0.3316, 0.0004], ["Si", 0.3331, 0.6722, 0.9987], ["Si", 0.334, 0.1696, 0.0001], ["Si", 0.5011, 0.4998, 0.9991], ["Si", 0.6634, 0.8324, 0.0007], ["Si", 0.5025, 0.0012, 0.0002], ["Si", 0.6663, 0.3342, 0.0005], ["Si", 0.8322, 0.668, 0.0001], ["Si", 0.8322, 0.1692, 0.0002], ["C", 0.1664, 0.6669, 0.014], ["C", 0.3331, 0.0006, 0.0126], ["C", 0.1673, 0.1673, 0.0145], ["C", 0.3337, 0.5022, 0.012], ["C", 0.499, 0.834, 0.0144], ["C", 0.5004, 0.3344, 0.014], ["C", 0.6658, 0.6669, 0.014], ["C", 0.8325, 0.0009, 0.0129], ["C", 0.6664, 0.1685, 0.0144], ["C", 0.8332, 0.5014, 0.0138], ["C", 0.999, 0.8335, 0.0137], ["C", 0.9999, 0.3347, 0.0141], ["Si", 0.1668, 0.6666, 0.0561], ["Si", 0.3331, 1.0, 0.0556], ["Si", 0.1668, 0.1666, 0.0564], ["Si", 0.3335, 0.5007, 0.0555], ["Si", 0.4995, 0.8331, 0.0563], ["Si", 0.5, 0.3334, 0.0562], ["Si", 0.6664, 0.6665, 0.0562], ["Si", 0.8331, 0.0, 0.0559], ["Si", 0.6665, 0.1669, 0.0564], ["Si", 0.8333, 0.5003, 0.0563], ["Si", 0.9997, 0.8332, 0.056], ["Si", 1.0, 0.3336, 0.0563], ["C", 0.1667, 0.5, 0.0702], ["C", 0.3333, 0.8333, 0.0702], ["C", 0.1667, 1.0, 0.0702], ["C", 0.3333, 0.3333, 0.0702], ["C", 0.5, 0.6667, 0.0702], ["C", 0.5, 0.1667, 0.0702], ["C", 0.6667, 0.5, 0.0702], ["C", 0.8333, 0.8333, 0.0702], ["C", 0.6667, 1.0, 0.0702], ["C", 0.8333, 0.3333, 0.0702], ["C", 0.0, 0.6667, 0.0702], ["C", 0.0, 0.1667, 0.0702], ["Si", 0.1667, 0.5, 0.1125], ["Si", 0.3333, 0.8333, 0.1125], ["Si", 0.1667, 1.0, 0.1125], ["Si", 0.3333, 0.3333, 0.1125], ["Si", 0.5, 0.6667, 0.1125], ["Si", 0.5, 0.1667, 0.1125], ["Si", 0.6667, 0.5, 0.1125], ["Si", 0.8333, 0.8333, 0.1125], ["Si", 0.6667, 1.0, 0.1125], ["Si", 0.8333, 0.3333, 0.1125], ["Si", 0.0, 0.6667, 0.1125], ["Si", 0.0, 0.1667, 0.1125], ["C", 0.1667, 0.6667, 0.1266], ["C", 0.3333, 0.0, 0.1266], ["C", 0.1667, 0.1667, 0.1266], ["C", 0.3333, 0.5, 0.1266], ["C", 0.5, 0.8333, 0.1266], ["C", 0.5, 0.3333, 0.1266], ["C", 0.6667, 0.6667, 0.1266], ["C", 0.8333, 0.0, 0.1266], ["C", 0.6667, 0.1667, 0.1266], ["C", 0.8333, 0.5, 0.1266], ["C", 0.0, 0.8333, 0.1266], ["C", 0.0, 0.3333, 0.1266], ["Si", 0.1667, 0.6667, 0.1688], ["Si", 0.3333, 0.0, 0.1688], ["Si", 0.1667, 0.1667, 0.1688], ["Si", 0.3333, 0.5, 0.1688], ["Si", 0.5, 0.8333, 0.1688], ["Si", 0.5, 0.3333, 0.1688], ["Si", 0.6667, 0.6667, 0.1688], ["Si", 0.8333, 0.0, 0.1688], ["Si", 0.6667, 0.1667, 0.1688], ["Si", 0.8333, 0.5, 0.1688], ["Si", 0.0, 0.8333, 0.1688], ["Si", 0.0, 0.3333, 0.1688], ["C", 1.0, 0.5, 0.1827], ["C", 0.1667, 0.8333, 0.1827], ["C", 0.0, 0.0, 0.1827], ["C", 0.1667, 0.3333, 0.1827], ["C", 0.3333, 0.6667, 0.1827], ["C", 0.3333, 0.1667, 0.1827], ["C", 0.5, 0.5, 0.1827], ["C", 0.6667, 0.8333, 0.1827], ["C", 0.5, 1.0, 0.1827], ["C", 0.6667, 0.3333, 0.1827], ["C", 0.8333, 0.6667, 0.1827], ["C", 0.8333, 0.1667, 0.1827], ["Si", 1.0, 0.5, 0.2251], ["Si", 0.1667, 0.8333, 0.2251], ["Si", 0.0, 0.0, 0.2251], ["Si", 0.1667, 0.3333, 0.2251], ["Si", 0.3333, 0.6667, 0.2251], ["Si", 0.3333, 0.1667, 0.2251], ["Si", 0.5, 0.5, 0.2251], ["Si", 0.6667, 0.8333, 0.2251], ["Si", 0.5, 1.0, 0.2251], ["Si", 0.6667, 0.3333, 0.2251], ["Si", 0.8333, 0.6667, 0.2251], ["Si", 0.8333, 0.1667, 0.2251], ["C", 0.1667, 0.6667, 0.2392], ["C", 0.3333, 0.0, 0.2392], ["C", 0.1667, 0.1667, 0.2392], ["C", 0.3333, 0.5, 0.2392], ["C", 0.5, 0.8333, 0.2392], ["C", 0.5, 0.3333, 0.2392], ["C", 0.6667, 0.6667, 0.2392], ["C", 0.8333, 0.0, 0.2392], ["C", 0.6667, 0.1667, 0.2392], ["C", 0.8333, 0.5, 0.2392], ["C", 0.0, 0.8333, 0.2392], ["C", 0.0, 0.3333, 0.2392], ["H", 0.1667, 0.6667, 0.2631], ["H", 0.3333, 0.0, 0.2631], ["H", 0.1667, 0.1667, 0.2631], ["H", 0.3333, 0.5, 0.2631], ["H", 0.5, 0.8333, 0.2631], ["H", 0.5, 0.3333, 0.2631], ["H", 0.6667, 0.6667, 0.2631], ["H", 0.8333, 0.0, 0.2631], ["H", 0.6667, 0.1667, 0.2631], ["H", 0.8333, 0.5, 0.2631], ["H", 0.0, 0.8333, 0.2631], ["H", 0.0, 0.3333, 0.2631], ["O", 0.0278, 0.7556, 0.7813], ["O", 0.5126, 0.6385, 0.7548], ["Ga", 0.9979, 0.2058, 0.8434], ["Ga", 0.9497, 0.0909, 0.7372], ["O", 0.9983, 0.8366, 0.8511], ["Ga", 0.002, 0.8302, 0.8906], ["O", 0.1479, 0.3156, 0.9638], ["Zr", 0.4651, 0.834, 0.837], ["O", 0.7948, 0.3124, 0.763], ["O", 0.1568, 0.3918, 0.8559], ["O", 0.2146, 0.4683, 0.7853], ["Zr", 0.6765, 0.3, 0.7297], ["O", 0.3331, 0.4879, 0.708], ["O", 0.8346, 0.1767, 0.6493], ["O", 0.9761, 0.766, 0.7013], ["O", 0.9964, 0.5016, 0.9631], ["O", 0.0047, 0.9746, 0.6515], ["O", 0.3333, 0.1571, 0.6487], ["O", 0.8351, 0.8375, 0.9072], ["Zr", 0.4036, 0.165, 0.8259], ["O", 0.2725, 0.9771, 0.7043], ["O", 0.0047, 0.1673, 0.9128], ["O", 0.3452, 0.8525, 0.9133], ["O", 0.9919, 0.5048, 0.6484], ["O", 0.6624, 0.9986, 0.9167], ["Ga", 0.1741, 0.3223, 0.6887], ["O", 0.1689, 0.5225, 0.9147], ["Ga", 0.2356, 0.5275, 0.8239], ["Ga", 0.3769, 0.0323, 0.8924], ["Zr", 0.009, 0.3354, 0.9352], ["O", 0.3357, 0.1888, 0.963], ["O", 0.2619, 0.7168, 0.8183], ["O", 0.8156, 0.6633, 0.6497], ["Ga", 0.6739, 0.0284, 0.6757], ["O", 0.8229, 0.8173, 0.7364], ["O", 0.341, 0.6626, 0.6475], ["O", 0.5893, 0.1839, 0.813], ["Zr", 0.7439, 0.1624, 0.7935], ["Zr", 0.1765, 0.5196, 0.7376], ["O", 0.0868, 0.2942, 0.7424], ["O", 0.8603, 0.0257, 0.6993], ["O", 0.0158, 0.0087, 0.9637], ["Zr", 0.1609, 0.131, 0.9335], ["O", 0.0638, 0.0549, 0.765], ["Ga", 0.8737, 0.3378, 0.6745], ["Ga", 0.6608, 0.1592, 0.9374], ["O", 0.6588, 0.501, 0.9152], ["O", 0.4963, 0.5033, 0.648], ["Ga", 0.4918, 0.844, 0.936], ["Zr", 0.3164, 0.4991, 0.8909], ["Ga", 0.2227, 0.8128, 0.7865], ["Zr", 0.6638, 0.6834, 0.9332], ["Zr", 0.0134, 0.9131, 0.81], ["O", 0.6955, 0.5046, 0.7475], ["Zr", 0.1994, 0.2602, 0.7816], ["Zr", 0.4539, 0.6804, 0.6828], ["Ga", 0.8226, 0.0077, 0.8985], ["O", 0.8324, 0.1874, 0.9636], ["Zr", 0.8974, 0.6749, 0.7447], ["O", 0.4022, 0.6259, 0.8522], ["Ga", 0.1856, 0.7161, 0.9341], ["O", 0.6349, 0.6504, 0.6958], ["O", 0.5247, 0.0035, 0.6497], ["O", 0.8044, 0.7995, 0.798], ["O", 0.1566, 0.8225, 0.6512], ["O", 0.4868, 0.1116, 0.7379], ["O", 0.1526, 0.8178, 0.9632], ["O", 0.6464, 0.8155, 0.9638], ["O", 0.3598, 0.1616, 0.8679], ["O", 0.5248, 0.004, 0.9638], ["O", 0.1666, 0.9835, 0.9078], ["Ga", 0.507, 0.4819, 0.7368], ["O", 0.6695, 0.8413, 0.6525], ["O", 0.674, 0.3395, 0.6469], ["O", 0.3213, 0.7926, 0.756], ["O", 0.6006, 0.9139, 0.8035], ["O", 0.006, 0.6736, 0.9108], ["O", 0.2478, 0.9798, 0.8052], ["O", 0.0558, 0.4145, 0.6962], ["O", 0.2674, 0.6939, 0.702], ["O", 0.4485, 0.9724, 0.86], ["O", 0.8192, 0.6574, 0.9629], ["O", 0.0853, 0.1257, 0.8209], ["O", 0.3595, 0.2973, 0.7511], ["O", 0.5153, 0.4973, 0.9623], ["Ga", 0.4908, 0.3327, 0.9351], ["Zr", 0.8376, 0.511, 0.9327], ["O", 0.3319, 0.3409, 0.9138], ["O", 0.3655, 0.3146, 0.8102], ["O", 0.5156, 0.3457, 0.7057], ["O", 0.7838, 0.0414, 0.7601], ["O", 0.7285, 0.1953, 0.6988], ["Zr", 0.8344, 0.8352, 0.6862], ["Ga", 0.1875, 0.0139, 0.6705], ["Ga", 0.3438, 0.1659, 0.7213], ["O", 0.0379, 0.5947, 0.7343], ["O", 0.4926, 0.6773, 0.9125], ["O", 0.5384, 0.8834, 0.7033], ["O", 0.8232, 0.4733, 0.6956], ["O", 0.8398, 0.0547, 0.8603], ["Ga", 0.3914, 0.9104, 0.722], ["O", 0.8284, 0.3282, 0.917], ["O", 0.1671, 0.3311, 0.6488], ["O", 0.9249, 0.2707, 0.8148], ["Zr", 0.0695, 0.6481, 0.6852], ["Zr", 0.6452, 0.4787, 0.6721], ["Zr", 0.6805, 0.8223, 0.7694], ["O", 0.1826, 0.1574, 0.6992], ["O", 0.6675, 0.3352, 0.9632], ["O", 0.5123, 0.179, 0.9185], ["O", 0.3347, 0.6974, 0.962]]}, "definitions": "The barrier for holes is the channel's valence edge less the insulator's, and that for electrons is the insulator's conduction edge less the channel's. By our own rule, the glass's valence edge passes over one filled level for every 20 anions, which in oxides usually puts it 0.2 to 0.7 eV under the highest, and with nitrogen can put it further. Its conduction edge passes over up to as many empty levels that are spread over fewer than ten atoms.", "run_times": ["r²SCAN and HSE06 on the channel's crystal (8 atoms): 8 s on 16 vCPUs (Intel Xeon).", "melt, quench and vibrations of the glass with PET-MAD, 6 runs (110 atoms): 1,661 to 1,994 s each on 4 vCPUs (AMD EPYC).", "r²SCAN relaxation of the glass in the DFT code, 6 runs (110 atoms): 145 to 671 s each on 16 vCPUs (AMD EPYC, Intel Xeon).", "levels of the glass in the DFT code, once with HSE06 and twice with dielectric-dependent PBE0, 6 runs (110 atoms): 253 to 833 s each on 16 vCPUs (AMD EPYC, Intel Xeon).", "melt and quench of the insulator on the channel with PET-MAD, 10 runs (279 atoms): 617 to 3,251 s each on 16 vCPUs (AMD EPYC, Intel Xeon).", "r²SCAN relaxation of the stack in the DFT code, 10 runs (375 atoms): 192 to 665 s each on 16 vCPUs (AMD EPYC, Intel Xeon)."]}